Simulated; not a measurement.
{"formula": "C20H22Ag2F12O4S4", "space_group": "P-1", "property": "relaxed structure and formation energy", "method": {"name": "r²SCAN+rVV10", "program": "dft", "known_error": "On molecular and organic crystals with hydrogen in our tests, none with a Hubbard U, it put 14 formation energies 0.1 eV per atom below their measured enthalpies, and made volumes 5% too small, on average. Its competing phases and elements may have used any of our builds. Put on one zero, their energies agreed within 0.13 meV per atom in nine of ten, but about one magnetic run in fifty ended in another state."}, "notes": ["The hull is built from a list of measured and predicted phases of these elements, in the same method. Most of those were relaxed by a learned potential and then loosely by DFT, which in a few left the potential's cell as it was.", "In our tests the cohesive energies of 22 transition metals missed by 0.4 eV per atom on average, and a compound carries its elements' errors in proportion.", "The formation energy leaves out zero-point energy, which matters with so much hydrogen.", "An organic compound can lie far above the hull and still keep, since its bonds change only over high barriers.", "The groups are judged by their atoms' distances, and leave out bonds to metals.", "A label such as H1 counts that element's sites, in the structure's order.", "Our list of phases has no other structure of this formula, so none was compared.", "r²SCAN+rVV10 puts Cu's and Ag's filled d levels too high, so such a compound's gap is typically 0.6 to 1.1 eV too narrow, and can close."], "caution": "Some of these results are doubtful; see the notes after them.", "structure": {"cell": {"a": 7.795, "b": 8.694, "c": 10.805, "alpha": 103.02, "beta": 96.2, "gamma": 101.74}, "sites": [["Ag", "2i", 0.1793, 0.2054, 0.0467], ["H", "2i", 0.0279, 0.9889, 0.7348], ["H", "2i", 0.1337, 0.6612, 0.071], ["H", "2i", 0.1277, 0.5764, 0.9057], ["H", "2i", 0.1256, 0.7372, 0.734], ["H", "2i", 0.2055, 0.9746, 0.6479], ["H", "2i", 0.2553, 0.4242, 0.4892], ["H", "2i", 0.3463, 0.8451, 0.7993], ["H", "2i", 0.3991, 0.5605, 0.0334], ["H", "2i", 0.4318, 0.8008, 0.2181], ["H", "2i", 0.4566, 0.6888, 0.9313], ["H", "2i", 0.4837, 0.9319, 0.1166], ["C", "2i", 0.1158, 0.6176, 0.369], ["C", "2i", 0.1691, 0.9894, 0.7437], ["C", "2i", 0.2072, 0.4837, 0.3085], ["C", "2i", 0.197, 0.6762, 0.9878], ["C", "2i", 0.2073, 0.8505, 0.7971], ["C", "2i", 0.2669, 0.3926, 0.3884], ["C", "2i", 0.341, 0.2612, 0.3425], ["C", "2i", 0.3882, 0.1674, 0.4418], ["C", "2i", 0.3928, 0.6783, 0.0156], ["C", "2i", 0.4899, 0.8135, 0.1324], ["O", "2i", 0.211, 0.4688, 0.1915], ["O", "2i", 0.3672, 0.2037, 0.2313], ["S", "2i", 0.1525, 0.8638, 0.9583], ["S", "2i", 0.2786, 0.1953, 0.8374], ["F", "2i", 0.0628, 0.4376, 0.6615], ["F", "2i", 0.1544, 0.6679, 0.498], ["F", "2i", 0.1582, 0.7483, 0.3223], ["F", "2i", 0.2393, 0.0672, 0.4574], ["F", "2i", 0.4623, 0.2638, 0.5591], ["F", "2i", 0.5, 0.0758, 0.402]], "relaxed_in": "r²SCAN+rVV10", "before_relaxation": {"source": "a measured one from the Crystallography Open Database", "space_group": "P-1", "cell": {"a": 7.937, "b": 8.831, "c": 11.031, "alpha": 103.63, "beta": 94.55, "gamma": 100.61}, "sites": [["Ag", "2i", 0.1763, 0.2048, 0.0538], ["H", "2i", 0.0605, 0.9848, 0.7383], ["H", "2i", 0.149, 0.6617, 0.0624], ["H", "2i", 0.1517, 0.5896, 0.9156], ["H", "2i", 0.1531, 0.7507, 0.7422], ["H", "2i", 0.228, 0.98, 0.6678], ["H", "2i", 0.2448, 0.4382, 0.4724], ["H", "2i", 0.3427, 0.8483, 0.8047], ["H", "2i", 0.4117, 0.5836, 0.0298], ["H", "2i", 0.4317, 0.817, 0.1987], ["H", "2i", 0.449, 0.6955, 0.936], ["H", "2i", 0.4814, 0.925, 0.1034], ["C", "2i", 0.11, 0.6268, 0.3616], ["C", "2i", 0.1868, 0.9916, 0.7513], ["C", "2i", 0.1967, 0.4897, 0.3052], ["C", "2i", 0.2035, 0.6808, 0.9882], ["C", "2i", 0.2183, 0.8508, 0.8011], ["C", "2i", 0.2529, 0.4031, 0.3851], ["C", "2i", 0.3205, 0.268, 0.3439], ["C", "2i", 0.3659, 0.182, 0.4448], ["C", "2i", 0.3957, 0.6855, 0.0126], ["C", "2i", 0.4883, 0.8221, 0.1226], ["O", "2i", 0.2001, 0.4675, 0.1898], ["O", "2i", 0.3447, 0.2001, 0.2367], ["S", "2i", 0.1532, 0.8613, 0.9562], ["S", "2i", 0.2877, 0.1902, 0.8487], ["F", "2i", 0.0625, 0.4206, 0.6671], ["F", "2i", 0.1387, 0.6766, 0.4865], ["F", "2i", 0.1563, 0.7509, 0.3163], ["F", "2i", 0.2295, 0.0791, 0.4572], ["F", "2i", 0.4154, 0.2766, 0.559], ["F", "2i", 0.4863, 0.1025, 0.4164]]}}, "values": {"formation_energy_eV_per_atom": -0.604, "energy_above_hull_meV_per_atom": 264, "cohesive_energy_eV_per_atom": 4.45, "band_gap_eV": 2.78, "gap_is_direct": false, "least_direct_gap_eV": 2.79, "density_g_per_cm3": 2.16, "volume_Å3_per_atom": 10.77, "magnetic_order": "none", "covalent_groups_of_non_metals_per_formula_unit": {"C10H20S4": 1, "C5HF6O2": 2}, "dimensions_of_bonding": 1, "is_polar": false, "nearest_neighbours_Å": {"H–C": 1.08, "C–O": 1.25, "C–F": 1.34, "C–S": 1.82, "Ag–O": 2.35}, "neighbours": {"Ag": "2 O at 2.35 and 2.41 Å and 3 S (1 at 2.46, 1 at 2.53 and 1 at 2.86 Å)", "H1, H2, H3, H4, H5, H6, H7, H8, H9, H10 and H11": "1 C at 1.08 to 1.10 Å", "C1 and C8": "3 F at 1.34 to 1.35 Å and 1 C at 1.54 Å", "C2, C4, C5 and C10": "2 H at 1.09 Å (108 to 109° apart), 1 C at 1.52 Å and 1 S at 1.82 to 1.83 Å (C–C–S 110 to 117°)", "C3 and C7": "1 O at 1.25 Å and 2 C at 1.40 to 1.54 Å", "C6": "1 H at 1.08 Å and 2 C at 1.40 Å (C–C–C 122°)", "C9": "2 H at 1.09 and 1.10 Å (108° apart) and 2 C at 1.52 Å (C–C–C 112°)", "O1 and O2": "1 C at 1.25 Å and 1 Ag at 2.35 to 2.41 Å (C–O–Ag 121 to 122°)", "S1": "2 C at 1.82 Å (101° apart) and 2 Ag at 2.53 and 2.86 Å", "S2": "2 C at 1.82 and 1.83 Å (103° apart) and 1 Ag at 2.46 Å", "F1, F2, F3, F4, F5 and F6": "1 C at 1.34 to 1.35 Å"}, "shortest_distances_of_other_pairs_Å": {"Ag–C": 3.2, "Ag–Ag": 3.91}, "lowest_mixture_of_other_formulas": [{"formula": "(H3O)(HF)3F", "space_group": "P-1", "share_of_atoms": 0.344, "formation_energy_eV_per_atom": -1.541, "structure_is_from": "the Materials Project"}, {"formula": "C", "share_of_atoms": 0.305}, {"formula": "(H3O)(HF)F", "space_group": "P2_1/c", "share_of_atoms": 0.219, "formation_energy_eV_per_atom": -1.46, "structure_is_from": "the Materials Project"}, {"formula": "AgS2", "space_group": "Pa-3", "share_of_atoms": 0.094, "formation_energy_eV_per_atom": -0.093, "structure_is_by_analogy": true}, {"formula": "CH4", "space_group": "I-43m", "share_of_atoms": 0.039, "formation_energy_eV_per_atom": -0.258, "structure_is_from": "the Materials Project"}], "energy_above_that_mixture_meV_per_atom": 264}, "measured": ["Measured at 200 K: a = 7.937 Å, b = 8.831 Å, c = 11.031 Å, α = 103.63°, β = 94.55° and γ = 100.61° (Inorganic Chemistry, 2000; COD 4300203). The relaxed volume is 5.9% smaller. In the measured cell, the relaxed fractional coordinates put the farthest atom 0.41 Å from its measured place. One C atom's 3 nearest F in the measured crystal lie at a mean of 1.31 Å, and in the relaxed one the same atoms lie at a mean of 1.35 Å. Either the calculation or the measurement may be at fault, since published coordinates are often much less sure than the cell."], "notes_on_the_results": {"notes": ["DFT reaches this structure both by itself and after a learned potential has taken the relaxation's first steps. No distortion of lower symmetry was looked for, except any that an order of spins or orbitals brings, so the crystal may be unstable against one.", "The crystal's relaxation moved far from the starting structure.", "Its volume ends 6% smaller than in the measured structure from which it began. The calculation leaves out thermal and zero-point expansion.", "Through its 2 O and 3 S, Ag shares an edge with 1 Ag. That count leaves out C and F.", "The strongest bonds, judged by their lengths, form chains, and the shortest contact between those is H–H at 2.16 Å. Between atoms other than H it is F–F at 2.73 Å.", "The formation energy is relative to fcc Ag, H₂ molecules, graphite, O₂ molecules, orthorhombic S₈ and F₂ molecules.", "No moments survive from a start with parallel spins.", "The band gap is indirect, from the zone-boundary point k = (0.5, 0, −0.5) to a point near k = (0.24, −0.3, 0.22). The least direct gap lies at a point near k = (0.42, 0.17, 0.31). Here k is in the reciprocal axes of the conventional cell."]}, "run_times": {"relaxation_and_ground_state": ["The learned potential PET-MAD, first guess at the structure, which DFT may not use (64 atoms): 37 s on 4 vCPUs (AMD EPYC).", "r²SCAN+rVV10 single point, 2 runs (64 atoms, 18 k-points, spin-polarised): 17 to 25 s each on 16 vCPUs (AMD EPYC).", "r²SCAN+rVV10 relaxation, 3 runs (64 atoms): from 28 s (12 k-points, 11 steps) to 59 s (18 k-points, 14 steps) on 16 vCPUs (AMD EPYC), summing to 1.9 min.", "r²SCAN+rVV10 single point with band energies, 2 runs (64 atoms, 18 k-points): 21 s (bands at 37 k-points) and 43 s (bands at 82 k-points) on 16 vCPUs (AMD EPYC).", "Together these used 62 vCPU-minutes."]}}